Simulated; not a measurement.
{"formula": "Mg2HgSe3", "space_group": "Cc", "property": "point defect", "of": {"defect": "Mg on Hg's site"}, "method": {"name": "r²SCAN+rVV10 supercell at one k-point, searched from several starting structures in PBEsol, corrected for its size, and set against HSE06's band edges", "program": "VASP 6.6.1, with our DFT code for the band edges and the permittivity, and pydefect 0.10.1 for the correction"}, "notes": ["Charges from +2 to −2 were calculated, in a supercell of 48 atoms whose images lie 11.2 Å apart. There, at one mean-value k-point, away from Γ, VASP relaxed 15 defect structures with PBEsol, and then, with r²SCAN+rVV10, the best at each charge that the defect held. A relaxation stops, often at its first step in the second functional, once it is predicted to gain under 4 meV more in the first or 8 meV in the second, and that gain is counted. One that runs out of steps may have up to 50 meV left. The size correction (after Kumagai and Oba) uses a static permittivity of 9.6 to 10.8 by axis.", "An electron that might trap itself beside it wasn't sought. Only the nearest neighbours are listed, so longer bonds may be left out.", "The remaining notes are on the crystal's structure and ground state.", "The gap in r²SCAN+rVV10 is typically 20 to 30% too narrow, by our tests."], "caution": "Some of these results are doubtful; see the notes after them.", "values": {"host_band_gap_eV": 2.2, "stable_charges": [0], "transition_levels": [], "formation_energy_with_fermi_level_at_valence_band_top_eV": {"0": -0.05}, "formation_energy_with_fermi_level_in_mid_gap_eV": -0.05, "growth_for_these_energies": {"favours_the_defect": "most", "chemical_potentials_from_elements_at_0_K_eV": {"Mg": -2.44, "Hg": 0.0}, "in_equilibrium_with": ["the phases into which the crystal would decompose, in its place", "solid HgSe from the Materials Project", "solid MgSe from the Materials Project"]}}, "structure": {"cell": {"a": 7.337, "b": 12.709, "c": 7.361, "beta": 109.6}, "sites": [["Mg", "4a", 0, 0.0821, 0], ["Mg", "4a", 0.0043, 0.2491, 0.5003], ["Hg", "4a", 0.0036, 0.4137, -0.0001], ["Se", "4a", 0.3707, 0.0876, 0.116], ["Se", "4a", 0.3745, 0.2571, 0.6309], ["Se", "4a", 0.3896, 0.4161, 0.1309]], "relaxed_in": "r²SCAN+rVV10", "starting_structure": "a calculated one from the Alexandria database"}, "ground_state": {"method": "r²SCAN+rVV10", "program": "our DFT code", "energy_above_hull_meV_per_atom": 33, "magnetic_order": "none"}, "notes_on_the_results": {"notes": ["Aligned by the mean electrostatic potential, HSE06's valence-band top lies 0.30 eV below r²SCAN+rVV10's, and its conduction-band bottom 0.18 eV above r²SCAN+rVV10's, whose gap is 1.72 eV with the supercell's settings. These values leave out spin–orbit coupling, which narrows the ground state's gap by 0.10 eV. Unless it is said below, a deep level stays put while those edges move, so its depth changes by that edge's shift.", "The defect is neutral at every Fermi level, with no level in the gap.", "At a charge of 0, it has 4 Se at 2.59 Å, where Hg had 4 Se at 2.67 Å.", "These energies put the crystal 33 meV per atom above its competing phases of other formulas, so it is taken as level with them, which narrows the chemical potentials' range or fixes them.", "With the Fermi level at the valence-band top, the formation energy is 1.03 eV at a charge of +2. By these runs that charge is never stable, and in a larger cell the defect may not keep it.", "When neutral it costs about nothing, so it mixes freely with the host."], "on_the_method": {"known_error": "This sort of defect wasn't checked systematically, but donors' levels deeper than 0.1 eV were 0.4 eV from measured ones on average, and anion vacancies' 0.6 eV; formation energies were 0.5 eV off for Schottky and Frenkel pairs, nearly all in halides, and a like calculation of neutral oxygen vacancies was 0.8 eV off."}}, "run_times": {"this_property": ["Our DFT code, r²SCAN single point, 2 runs (12 atoms): 9 s (3×3×3 k-mesh) and 46 s (5×5×5 k-mesh) on 4 vCPUs.", "Our DFT code, r²SCAN single point with band energies, 2 runs (12 atoms, 3×3×3 k-mesh): 12 s (bands at 13 k-points) and 52 s (bands at 78 k-points) on 4 vCPUs.", "Our DFT code, HSE06 single point with band energies (12 atoms, 3×3×3 k-mesh, bands at 2 k-points): 83 s on 16 vCPUs (AMD EPYC).", "Our DFT code, r²SCAN single point with band energies (12 atoms, 4×4×4 k-mesh, bands at 4 k-points): 14 s on 4 vCPUs (AMD EPYC 9R45).", "Our DFT code, r²SCAN DFPT Γ-point phonons, permittivity and Born charges with their ground state (12 atoms, 60 k-points, further k-points of its own for the field's response): 4.9 min on 4 vCPUs (AMD EPYC 9R45).", "pydefect, finite-size charge corrections, 16 runs: 2 to 3 s each on 4 vCPUs (AMD EPYC), summing to 38 s.", "Its runs, timed or not, include those on the perfect crystal, and any on an element, but not those behind its hull of competing phases."]}}